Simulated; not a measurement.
{"formula": "CaY2HfP4", "space_group": "P2/m", "property": "band gap", "method": {"name": "HSE06, without phonons or spin–orbit coupling", "program": "dft", "known_error": "In our tests HSE06 closed several narrow gaps, of up to 0.3 eV, and an optical one of 0.75 eV. A zero can also be false where the real crystal has a lower symmetry."}, "values": {"band_gap_eV": 0.0}, "structure": {"cell": {"a": 6.792, "b": 3.94, "c": 6.877, "beta": 109.04}, "sites": [["Ca", "1a", 0, 0, 0], ["Y", "1e", 0.5, 0.5, 0], ["Y", "1g", 0.5, 0, 0.5], ["Hf", "1f", 0, 0.5, 0.5], ["P", "2m", 0.2364, 0, 0.7339], ["P", "2n", 0.2448, 0.5, 0.2635]], "relaxed_in": "r²SCAN", "starting_structure": "a calculated one from the Alexandria database"}, "ground_state": {"method": "r²SCAN", "program": "dft", "energy_above_hull_meV_per_atom": 62, "band_gap_eV": 0.0, "band_gap_with_spin_orbit_eV": 0.0, "magnetic_order": "none"}, "run_times": {"this_property": ["HSE06 single point with band energies (8 atoms, 96 k-points, bands at 5 k-points): 19 s on 16 vCPUs (AMD EPYC)."]}}